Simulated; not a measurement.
{"formula": "SnGeS3", "space_group": "P2_1/c", "property": "Raman spectrum", "method": {"name": "harmonic modes at Γ, from force constants by displacements in r²SCAN+rVV10, and Born charges and Raman tensors by perturbation theory in r²SCAN, with Placzek's formula for a powder's areas at 532 nm and 300 K, off resonance", "program": "The DFT code, with our own scripts for the modes, their symmetries and their areas", "known_error": "In our tests on 40 insulators, half of 110 measured Raman lines were met within 1.4%, and nine in ten within 7%; the line of largest area was the one that is measured strongest in 8 of 10 crystals (whose spectra we took from memory), and no efficiency was set against a measured one."}, "notes": ["Strongest means of largest area. Widths aren't calculated, and a narrow line may stand taller.", "Only a few kinds of bond are examined in naming a mode's motion, so it may also stretch others.", "The values leave out spin–orbit coupling.", "The remaining notes are on the crystal's structure and ground state.", "The gap in r²SCAN+rVV10 is typically 20 to 30% too narrow, by our tests."], "caution": "Some of these results are doubtful; see the notes after them.", "structure": {"cell": {"a": 7.312, "b": 10.14, "c": 6.849, "beta": 105.2}, "sites": [["Sn", "4e", 0.1234, 0.0802, 0.2743], ["Ge", "4e", 0.3177, 0.7093, 0.4966], ["S", "4e", 0.0529, 0.6769, 0.9196], ["S", "4e", 0.2225, 0.5054, 0.415], ["S", "4e", 0.4907, 0.2159, 0.6873]], "relaxed_in": "r²SCAN+rVV10", "starting_structure": "a measured one from the Crystallography Open Database"}, "values": {"lines_allowed_by_symmetry": 30, "strongest_line_cm-1": 363, "strongest_line_percent_of_area": 22, "strongest_line_efficiency_1e-9_per_cm_per_sr": 3600, "total_efficiency_1e-9_per_cm_per_sr": 16000, "lines": [{"frequency_cm-1": 33, "symmetry": "Ag", "area_percent_of_strongest": null, "kinetic_energy_and_motion": "Sn 87%"}, {"frequency_cm-1": 50, "symmetry": "Bg", "area_percent_of_strongest": null, "kinetic_energy_and_motion": "Sn 90%"}, {"frequency_cm-1": 53, "symmetry": "Ag", "area_percent_of_strongest": 16, "kinetic_energy_and_motion": "S 54%, Ge 25%, Sn 22%"}, {"frequency_cm-1": 68, "symmetry": "Ag", "area_percent_of_strongest": 20, "kinetic_energy_and_motion": "S 35%, Sn 35%, Ge 30%"}, {"frequency_cm-1": 71, "symmetry": "Ag", "area_percent_of_strongest": 39, "kinetic_energy_and_motion": "Ge 40%, S 31%, Sn 29%"}, {"frequency_cm-1": 74, "symmetry": "Bg", "area_percent_of_strongest": 22, "kinetic_energy_and_motion": "Sn 50%, S 26%, Ge 23%"}, {"frequency_cm-1": 81, "symmetry": "Bg", "area_percent_of_strongest": 6, "kinetic_energy_and_motion": "Sn 61%, S 27%"}, {"frequency_cm-1": 83, "symmetry": "Ag", "area_percent_of_strongest": 2, "kinetic_energy_and_motion": "Sn 75%"}, {"frequency_cm-1": 89, "symmetry": "Bg", "area_percent_of_strongest": 9, "kinetic_energy_and_motion": "Sn 43%, S 31%, Ge 26%"}, {"frequency_cm-1": 108, "symmetry": "Ag", "area_percent_of_strongest": 13, "kinetic_energy_and_motion": "S 80%, Ge 18%"}, {"frequency_cm-1": 112, "symmetry": "Ag", "area_percent_of_strongest": 51, "kinetic_energy_and_motion": "Ge 38%, Sn 31%, S 31%"}, {"frequency_cm-1": 132, "symmetry": "Bg", "area_percent_of_strongest": 2, "kinetic_energy_and_motion": "S 47%, Ge 38%, Sn 15%"}, {"frequency_cm-1": 142, "symmetry": "Bg", "area_percent_of_strongest": 12, "kinetic_energy_and_motion": "S 57%, Ge 33%"}, {"frequency_cm-1": 147, "symmetry": "Bg", "area_percent_of_strongest": 1, "kinetic_energy_and_motion": "S 55%, Ge 28%, Sn 17%"}, {"frequency_cm-1": 162, "symmetry": "Ag", "area_percent_of_strongest": 38, "kinetic_energy_and_motion": "S 94%"}, {"frequency_cm-1": 179, "symmetry": "Ag", "area_percent_of_strongest": 23, "kinetic_energy_and_motion": "S 71%, Ge 22%"}, {"frequency_cm-1": 186, "symmetry": "Bg", "area_percent_of_strongest": 13, "kinetic_energy_and_motion": "S 97%"}, {"frequency_cm-1": 195, "symmetry": "Ag", "area_percent_of_strongest": "<1", "kinetic_energy_and_motion": "S 96%"}, {"frequency_cm-1": 221, "symmetry": "Bg", "area_percent_of_strongest": 5, "kinetic_energy_and_motion": "S 87%"}, {"frequency_cm-1": 231, "symmetry": "Bg", "area_percent_of_strongest": 5, "kinetic_energy_and_motion": "S 72%, Ge 26%"}, {"frequency_cm-1": 258, "symmetry": "Ag", "area_percent_of_strongest": 12, "kinetic_energy_and_motion": "S 90%"}, {"frequency_cm-1": 259, "symmetry": "Bg", "area_percent_of_strongest": 7, "kinetic_energy_and_motion": "S 86%"}, {"frequency_cm-1": 341, "symmetry": "Ag", "area_percent_of_strongest": 21, "kinetic_energy_and_motion": "S 76%, Ge 24%; stretches Ge–S"}, {"frequency_cm-1": 351, "symmetry": "Bg", "area_percent_of_strongest": 2, "kinetic_energy_and_motion": "S 69%, Ge 31%; stretches Ge–S"}, {"frequency_cm-1": 363, "symmetry": "Ag", "area_percent_of_strongest": 100, "kinetic_energy_and_motion": "S 92%; stretches Ge–S"}, {"frequency_cm-1": 366, "symmetry": "Bg", "area_percent_of_strongest": "<1", "kinetic_energy_and_motion": "S 97%; stretches Ge–S"}, {"frequency_cm-1": 384, "symmetry": "Ag", "area_percent_of_strongest": "<1", "kinetic_energy_and_motion": "S 65%, Ge 34%; stretches Ge–S"}, {"frequency_cm-1": 391, "symmetry": "Bg", "area_percent_of_strongest": "<1", "kinetic_energy_and_motion": "S 72%, Ge 27%; stretches Ge–S"}, {"frequency_cm-1": 413, "symmetry": "Bg", "area_percent_of_strongest": "<1", "kinetic_energy_and_motion": "S 70%, Ge 30%; stretches Ge–S"}, {"frequency_cm-1": 423, "symmetry": "Ag", "area_percent_of_strongest": 24, "kinetic_energy_and_motion": "S 63%, Ge 37%; stretches Ge–S"}], "optical_modes_by_where_symmetry_allows_them": {"Raman": "15Ag + 15Bg", "infrared": "14Au + 13Bu"}, "mean_electronic_permittivity": 7.18}, "ground_state": {"method": "r²SCAN+rVV10", "program": "dft", "energy_above_hull_meV_per_atom": 0, "magnetic_order": "none"}, "notes_on_the_results": {"notes": ["Its lines under 50 cm⁻¹ aren't counted among the strongest, in the shares or in the efficiencies. They lie close to the laser's own line, and their areas go nearly as the inverse square of an unsure frequency. As calculated, and in percent of the strongest line above 50 cm⁻¹, those areas are 45 at 33 and 12 at 50 cm⁻¹.", "In the vibration at 363 cm⁻¹, with the largest move of an atom taken as 0.1 Å, the first-order changes of length include +0.03 to +0.11 Å for Ge–S (2.20 to 2.25 Å long, and changing most at 2.25) and −0.04 to +0.01 Å for Sn–S (2.63 to 2.93 Å long, and changing most at 2.90).", "For the three strongest lines above 50 cm⁻¹, the sites with at least 15% of the kinetic energy are: S3 (58%) and S1 (22%) in the Ag line at 363 cm⁻¹; Ge (38%), Sn (31%) and S1 (16%) in the Ag line at 112 cm⁻¹; Ge (40%), Sn (29%) and S3 (27%) in the Ag line at 71 cm⁻¹. An element's sites are numbered in the structure's order.", "With a least direct gap of only 1.85 eV in r²SCAN+rVV10, the Raman strengths are rough, and in our test a gap of 1.2 eV gave ZnO the wrong strongest line. They grow fast as a gap narrows, so any error in the gap shows in them, and a laser of 2.33 eV that is near the real gap, or above it, gives other strengths, by resonance.", "A separate calculation of its harmonic spectrum, by frozen waves, found no imaginary mode at its own wavevectors.", "The remaining notes are on the crystal's structure and ground state.", "Learned potentials relaxed some other structures of this formula and put them higher, and DFT didn't calculate them, so one may still be lower."]}, "run_times": {"this_property": ["r²SCAN+rVV10 finite-difference Γ-point phonons with their ground state (20 atoms, 32 k-points): 2.9 min on 16 vCPUs (AMD EPYC).", "r²SCAN DFPT permittivity and Born charges with their ground state (20 atoms, 32 k-points, further k-points of its own for the field's response): 51 s on 16 vCPUs (AMD EPYC).", "r²SCAN DFPT Raman tensors and χ⁽²⁾ with their ground state (20 atoms, 48 k-points, further k-points of its own for the field's response): 6.4 min on 16 vCPUs (Intel Xeon).", "Together these used 2.7 vCPU-hours."]}}